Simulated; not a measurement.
{"formula": "NdYCu2O4", "space_group": "P-3m1", "property": "refractive index and optical absorption", "method": {"name": "r²SCAN by independent particles, moved to HSE06's gap, without excitons, local fields, phonons or spin–orbit coupling", "program": "our DFT code", "known_error": "We have no test with 4f electrons held in the core, and in our tests on 54 other crystals with direct gaps over 1.2 eV, it missed the refractive index measured below the gap by 3% on average."}, "notes": ["The 4f electrons of Nd are held in the core, so every transition from or to them is missing, and the real crystal can absorb light below these onsets.", "The onsets share the error of HSE06's gap. In our tests on 80 compounds of Cu or Ag, HSE06 missed the measured gap by 0.35 eV on average, and was usually too narrow.", "The remaining notes are on the crystal's structure and ground state.", "Nd is calculated as trivalent, with its 4f electrons held in the core, so their moment and levels are left out. Its PAW file is pslibrary's, regenerated with an added f projector that was set by agreement with VASP.", "r²SCAN binds monovalent Cu in oxides too weakly against divalent Cu and the metal, by about 0.1 eV for each Cu atom in our test against measurement. So it makes Cu₂O unstable against CuO and Cu, though the real one is stable.", "r²SCAN puts Cu's and Ag's filled d levels too high, so such a compound's gap is typically 0.8 to 1.5 eV too narrow, and can close."], "values": {"refractive_index_at_long_wavelengths": 2.06, "electronic_permittivity": 4.24, "refractive_index_at_589_nm": 2.15, "refractive_index_at_589_nm_by_polarisation": {"across c": 2.2, "along c": 2.03}, "birefringence_at_long_wavelengths": 0.133, "birefringence_at_589_nm": 0.171, "abbe_number": 16, "onset_of_direct_absorption_at_1_per_μm_eV": 3.95, "onset_above_band_gap_eV": 0.1, "onset_of_direct_absorption_at_10_per_μm_eV": 4.01, "direct_absorption_at_589_nm_per_μm": 0, "efficiency_of_an_ideal_solar_cell_0.5_μm_thick_by_direct_absorption_percent": 0.0}, "structure": {"cell": {"a": 3.641, "c": 11.344}, "sites": [["Nd", "1a", 0, 0, 0], ["Y", "1b", 0, 0, 0.5], ["Cu", "2d", "1/3", "2/3", 0.2552], ["O", "2d", "1/3", "2/3", 0.0964], ["O", "2d", "1/3", "2/3", 0.4142]], "relaxed_in": "r²SCAN", "starting_structure": "a calculated one from the Open Quantum Materials Database"}, "ground_state": {"method": "r²SCAN", "program": "our DFT code", "energy_above_hull_meV_per_atom": 45, "magnetic_order_without_4f_moments": "none"}, "notes_on_the_results": {"notes": ["Every transition is moved up by 1.02 eV, which makes the least direct gap 3.95 eV, as in HSE06. The band gap in HSE06 is 3.84 eV, and without phonons nothing is absorbed between the two.", "The transition across r²SCAN's least direct gap, at M, is allowed: its Kane energy 2|p|²/m is 1.83 eV, as a mean over polarisations (2.7 across c and 0.19 along c).", "The polarisations' onsets lie close together: their spread, from where one reaches 1 per μm to where all do, is 0.02 eV.", "Up to 11 eV, the mean ε₂, smoothed by 0.1 eV, has peaks of 6.7 at 5.0 eV, 3.9 at 7.4 eV and 4.2 at 9.1 eV."]}, "run_times": {"this_property": ["Our DFT code, HSE06 single point with band energies (8 atoms, 98 k-points, bands at 5 k-points): 73 s on 16 vCPUs (Intel Xeon).", "Our DFT code, r²SCAN single point with independent-particle optics (8 atoms, 144 k-points, 80 bands, k·p interpolation between the k-points): 32 s on 4 vCPUs (Intel Xeon).", "Our DFT code, r²SCAN single point with independent-particle optics (8 atoms, 144 k-points, 1 k-point for the optics, 24 empty bands): 10 s on 4 vCPUs (Intel Xeon).", "Together these used 22 vCPU-minutes."]}}